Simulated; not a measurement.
{"formula": "Ca2CuAlO5", "space_group": "Ima2", "property": "altermagnetism and spin splitting", "method": {"name": "r²SCAN", "program": "The DFT code and BoltzTraP2 26.3.1", "known_error": "Its classing of a given order agreed with a second analysis for all 137 antiferromagnets in our tests, and r²SCAN overstated the largest splitting by 40% in the one metal that we set against photoemission (Yang et al., arXiv:2405.12575)."}, "notes": ["These values belong to the calculated collinear order, which may well not be the real one, and another order would have others.", "In the calculated order, spins are opposed in all of the Cu–Cu pairs at 3.85 Å and in none at 5.27 Å. The real crystal's pattern can be another.", "The remaining notes are on the crystal's structure and ground state.", "Without a U, r²SCAN can turn an insulating oxide or halide with moments into a metal.", "r²SCAN can give a metal moments that are too large, or that the real one lacks, and can choose the wrong order."], "structure": {"cell": {"a": 14.141, "b": 5.62, "c": 5.269}, "sites": [["Ca", "8c", 0.1068, 0.034, 0], ["Cu", "4a", 0, 0, 0.4895], ["Al", "4b", 0.25, 0.5813, 0.0393], ["O", "4b", 0.25, 0.6431, 0.3729], ["O", "8c", 0.0156, 0.7456, 0.2426], ["O", "8c", 0.1451, 0.0692, 0.4675]], "relaxed_in": "r²SCAN", "starting_structure": "a calculated one from the Alexandria database"}, "values": {"is_altermagnet": true, "largest_spin_moment_within_a_sphere_μB": 0.77, "wave_type": "d", "mean_splitting_in_the_top_1_eV_of_filled_states_eV": 0.022, "mean_splitting_in_the_bottom_1_eV_of_empty_states_eV": 0.016, "largest_splitting_in_those_filled_states_eV": 0.124, "largest_spin_polarisation_of_a_current_percent": null, "is_clearly_below_other_sorts_of_order": null, "best_other_order_less_best_altermagnet_meV_per_magnetic_atom": 2.6}, "ground_state": {"method": "r²SCAN", "program": "dft", "energy_above_hull_meV_per_atom": 45, "magnetic_order": "antiferromagnetic"}, "notes_on_the_results": {"notes": ["It is an altermagnet, of d-wave type. No translation or inversion takes one spin's atoms to the other's, but a mirror does. So the two spins' bands are split, with a sign that changes across two surfaces through Γ. Of the orders that were searched, the best that isn't an altermagnet lies 2.6 meV per Cu higher. That compares the best order of each sort on the structure and k-points of the search's rougher runs, and so leaves out what each gains by relaxing. The two oppose about the same shares of the near pairs of spins, so a list of orders by those shares may show them as one. An order that alternates from cell to cell is no altermagnet. For each of the 4 distinct ways to double the cell, the one that is most like this order was also run, with no atom moved from this order's own relaxed structure. The lowest of those, which alternates across the (100) planes, lies 9.4 meV per Cu higher. The energy that is given for the best other order counts the lowest of the doubled cells too.", "The splittings leave out spin–orbit coupling, and are between each band and the same band of the other spin at its k-point. A mean splitting is over a mesh of 1,009 k-points that is skewed to keep off the planes where symmetry allows no splitting. The largest splitting found in the top 1 eV of the filled states is 0.12 eV, between −0.92 and −0.79 eV from the Fermi level, at a point near k = (0.62, 0.11, 0.28). Bands are paired in order of energy, which understates a splitting where they cross. By BoltzTraP2, at 300 K and with one relaxation time for both spins, a current is polarised by up to 7%, one way roughly along [1 3 0] and the other way roughly along [1 −3 0]. The k-mesh may not resolve this, with under 0.05 states per eV per atom at the Fermi level. The figure isn't given as a value. Here k is in the reciprocal axes of the conventional cell."]}, "run_times": {"this_property": ["r²SCAN single point with band energies (18 atoms, 200 k-points, bands at 504 k-points, spin-polarised): 2.2 min on 16 vCPUs (Intel Xeon).", "BoltzTraP2, band interpolation and Boltzmann transport for one spin (18 atoms, 2 bands, 164 irreducible k-points): 3 s on 16 vCPUs (AMD EPYC).", "r²SCAN single point, 8 runs (spin-polarised): from 25 s (18 atoms, 128 k-points) to 86 s (36 atoms, 64 k-points) on 16 vCPUs (Intel Xeon), summing to 6.4 min.", "Together these used 2.3 vCPU-hours."]}}